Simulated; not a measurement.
{"material": "amorphous SiO₂/largely crystalline HfO₂ with an oxide layer of 75% Sn and 25% C", "family": "dipole layers between amorphous silica and largely crystalline hafnia", "design": {"dopant": "C", "codopant": "Sn", "share": 75}, "added_cations_1e14_per_cm2": {"C": 1.81, "Sn": 5.44}, "method": "Learned potentials made this structure. NEP89 quenched the two films, and PET-MAD relaxed them, and then, with every mass set to 25 u, melted the middle of the stack at 5000 K, held it at 3200 K for 4.5 ps, cooled it to 1400 K in 9 ps and then to 100 K, and relaxed it. r²SCAN at 500 eV (PAW, Γ point, dipole correction) then relaxed it for up to 12 steps, towards 0.12 eV/Å. Atoms tagged 0 stayed where the potentials put them, and those tagged 2 moved as one body. The undoped stacks' and crystalline oxides' values were calculated beforehand in the DFT code, with the same PAW files. A threshold shift is the vacuum step of a blank, which is the same stack with a layer of HfO₂, less this stack's. In trials with C alone, no chain of bonds joined the silica to the hafnia in 12 of 16 cells. The shift of such a cell is that of two separate faces with the oxide between them, and not of a bonded gate stack. About half of the carbon was free CO₂.", "check_against_measurements": "This method missed its check: for six elements, differences between mean shifts were 0.32 V off, where 0.25 was allowed and predicting no change gives 0.44. That supports a large change's direction, and not its size. The other quantities are unchecked. No measured shift was compared for C. No measured shift was compared for Sn.", "limits": "There is no silicon channel, gate metal or fixed charge, and the layer was put at the interface by hand. The potentials have no explicit long-range electrostatics. PET-MAD's energies favour large dipoles more than r²SCAN's do, so it probably exaggerates differences between layers. The slab's free faces can set its gap. The melt's height is fixed by an assumed volume for each oxide, which the added thickness mostly repeats.", "note": "This is one small glass. Its step scatters from glass to glass by 0.6 to 1.2 V, depending on the layer, so only the mean of many is a prediction. A state's shares are as the DFT code divides it among the atoms, and another division would give other shares.", "zero_of_the_shifts": "The blank only adds HfO₂ to HfO₂, which should shift nothing, yet its vacuum step lies 0.26 ± 0.05 V from that of the stack with no layer, for an unknown cause. So the zero of these shifts is unsure by about that much, and those from the blank were mostly more negative than the measured ones. This layer's mean shift is negative from the blank and positive from the stack with no layer, so the calculation doesn't show which way it moves a threshold.", "threshold_shift_of_all_cells_V": {"mean": -0.036, "standard_error": 0.083, "cells": 109, "mean_from_the_stack_with_no_layer": 0.243}, "r2SCAN": {"vacuum_step_hafnia_less_silica_eV": -1.582, "slab_gap_eV": 2.327, "highest_filled_state_shares": {"O": 0.95, "Si": 0.0, "Hf": 0.05, "C": 0.0, "Sn": 0.0}, "lowest_empty_state_shares": {"O": 0.57, "Si": 0.03, "Hf": 0.02, "C": 0.01, "Sn": 0.38}, "threshold_shift_V": -0.045, "largest_force_left_eV_per_angstrom": 2.661, "dopants": {"C": {"effective_coordination_number": 2.45, "oxygen_bond_angstrom": 1.24, "share_of_its_oxygens_on_Si": 0.0, "share_of_its_oxygens_on_Hf": 0.2}, "Sn": {"effective_coordination_number": 5.31, "oxygen_bond_angstrom": 2.042, "share_of_its_oxygens_on_Si": 0.27, "share_of_its_oxygens_on_Hf": 0.7}}, "Si_O_Si_bridges": 44, "oxygens_on_one_Si": 8, "O_O_bonds": 0}, "structure_from_the_learned_potentials": {"cell_angstrom": [10.5, 10.5, 30.0], "elements": "O O O Si O Si Si Si O O O O O O Si O Si Si O O O O O O Si O Si O O Si Si Si O Si O O O Si Si O O O O O O O O Si O O O Si O Si O O O O O O Si O Si O Si O Si O Si O Si O O O O O O O Hf O O O O O O Hf Hf Hf O Hf O Hf O O Hf O O O O O O O O O O Hf O O Hf O O O O Hf O Hf Hf O O O O Hf O Hf O O Hf O O O Hf Hf O O Hf Hf Hf Hf O Hf Hf O O Hf O O O O O C Sn C O O O Sn O Sn Sn Sn O O O O Sn O O O", "tags": "101000111111111001111000110001010101111100111011101011100000001001110000112112112122122211111222121211211222112211112222212112211111212222212221111111111111111111111111", "positions_angstrom": [[6.505, 4.982, 15.086], [4.009, 0.845, 6.057], [0.533, 2.888, 9.714], [4.506, 9.771, 6.172], [3.148, 3.468, 6.524], [2.521, 4.906, 7.121], [3.779, 4.896, 10.044], [9.43, 2.931, 9.506], [8.872, 6.674, 12.642], [0.962, 7.263, 12.888], [9.805, 3.541, 13.368], [7.766, 9.889, 14.974], [3.372, 5.864, 11.294], [7.766, 9.067, 12.444], [6.437, 3.523, 14.295], [4.399, 2.02, 8.417], [7.486, 9.611, 6.363], [4.583, 1.063, 9.839], [7.291, 3.531, 12.921], [3.108, 0.527, 10.334], [6.093, 0.487, 13.204], [7.993, 0.663, 6.222], [10.472, 0.589, 6.607], [8.596, 8.468, 5.949], [4.986, 1.566, 12.738], [7.639, 6.872, 10.499], [9.773, 7.464, 6.505], [3.448, 8.718, 5.461], [9.188, 4.302, 8.634], [1.444, 3.339, 10.993], [3.411, 1.947, 7.12], [8.422, 7.804, 11.621], [0.634, 7.739, 5.616], [4.066, 6.83, 12.43], [2.069, 1.305, 7.778], [1.404, 9.887, 12.11], [3.28, 8.22, 12.195], [7.576, 10.375, 13.415], [1.681, 8.271, 11.873], [8.729, 2.83, 10.94], [2.666, 6.396, 6.413], [0.243, 10.16, 9.002], [9.423, 8.58, 10.601], [2.977, 3.54, 10.433], [0.899, 4.69, 11.65], [9.349, 5.873, 6.432], [5.61, 10.244, 9.786], [2.374, 0.653, 11.805], [1.346, 8.012, 10.26], [8.902, 1.745, 8.5], [5.173, 1.903, 11.125], [9.834, 4.478, 7.146], [5.428, 5.049, 10.058], [8.666, 2.729, 12.579], [1.475, 2.0, 11.916], [1.863, 9.152, 7.301], [10.144, 7.732, 8.082], [6.03, 9.548, 5.59], [9.42, 3.087, 6.341], [0.948, 4.583, 7.295], [9.185, 1.55, 6.9], [3.348, 5.159, 8.478], [6.088, 6.51, 10.402], [7.209, 9.273, 7.926], [2.166, 7.961, 6.187], [8.593, 1.131, 13.017], [0.043, 8.586, 9.454], [2.925, 4.535, 20.055], [1.078, 0.036, 7.662], [4.611, 9.432, 7.77], [5.838, 8.989, 8.724], [5.655, 7.423, 9.113], [6.08, 2.812, 18.561], [0.37, 6.041, 18.866], [1.608, 4.292, 24.487], [9.323, 0.902, 17.032], [8.506, 9.598, 18.808], [4.047, 0.783, 24.537], [4.568, 4.198, 18.807], [3.536, 2.403, 18.92], [1.643, 2.546, 22.53], [0.5, 2.529, 18.988], [1.607, 0.792, 24.483], [6.86, 7.787, 24.488], [9.105, 7.895, 17.042], [5.484, 4.286, 23.014], [0.236, 4.289, 23.011], [8.153, 6.036, 24.111], [5.719, 4.168, 20.841], [1.983, 2.541, 20.353], [5.572, 7.01, 11.858], [9.703, 7.811, 19.092], [6.125, 9.018, 18.581], [4.05, 4.285, 24.538], [5.484, 0.785, 23.015], [9.297, 0.788, 24.539], [0.472, 4.323, 20.892], [1.645, 9.537, 22.529], [7.078, 2.444, 15.298], [9.3, 4.287, 24.537], [2.913, 0.833, 20.795], [8.518, 2.395, 18.998], [9.616, 2.54, 22.721], [5.022, 2.902, 13.713], [4.038, 7.467, 17.031], [8.151, 9.535, 24.113], [9.621, 9.54, 22.724], [4.368, 2.535, 22.724], [2.009, 9.599, 20.394], [5.729, 7.846, 20.891], [6.894, 6.038, 22.528], [9.619, 6.038, 22.718], [0.456, 7.741, 20.903], [7.507, 9.235, 16.863], [2.909, 7.584, 20.161], [7.046, 6.056, 20.366], [8.15, 2.537, 24.114], [4.369, 9.534, 22.721], [6.896, 9.532, 22.53], [6.859, 4.289, 24.484], [1.609, 7.786, 24.481], [9.792, 0.742, 19.268], [1.645, 6.034, 22.525], [4.5, 7.846, 18.874], [8.249, 4.317, 20.555], [4.37, 6.035, 22.721], [0.233, 0.791, 23.014], [0.481, 0.774, 20.915], [5.764, 0.8, 20.536], [8.692, 4.108, 17.162], [7.125, 9.498, 20.384], [4.762, 0.815, 18.557], [9.301, 7.785, 24.534], [3.614, 9.712, 19.031], [0.236, 7.786, 23.009], [5.488, 7.784, 23.014], [2.9, 6.034, 24.11], [2.899, 2.537, 24.112], [4.049, 7.784, 24.538], [9.653, 4.27, 19.087], [2.901, 9.534, 24.112], [6.893, 2.536, 22.531], [6.856, 0.786, 24.484], [8.359, 6.022, 16.374], [8.276, 7.77, 20.578], [1.888, 1.724, 15.887], [1.751, 4.561, 14.624], [8.366, 6.08, 18.697], [0.535, 9.52, 19.004], [1.508, 4.422, 15.755], [7.077, 2.52, 20.466], [2.503, 0.722, 16.408], [6.717, 7.352, 16.22], [1.84, 10.13, 16.553], [4.122, 6.381, 13.982], [0.129, 0.431, 15.399], [1.274, 4.315, 16.876], [10.388, 5.535, 13.174], [1.646, 6.042, 20.445], [7.702, 2.255, 17.116], [9.731, 5.849, 15.074], [3.733, 0.801, 16.768], [6.53, 0.593, 17.394], [3.547, 0.836, 12.916], [4.966, 6.227, 15.784], [5.549, 6.034, 19.011], [4.347, 4.7, 16.94], [8.295, 0.716, 20.75]]}, "structure_after_r2SCAN": {"cell_angstrom": [10.5, 10.5, 30.0], "elements": "O O O Si O Si Si Si O O O O O O Si O Si Si O O O O O O Si O Si O O Si Si Si O Si O O O Si Si O O O O O O O O Si O O O Si O Si O O O O O O Si O Si O Si O Si O Si O Si O O O O O O O Hf O O O O O O Hf Hf Hf O Hf O Hf O O Hf O O O O O O O O O O Hf O O Hf O O O O Hf O Hf Hf O O O O Hf O Hf O O Hf O O O Hf Hf O O Hf Hf Hf Hf O Hf Hf O O Hf O O O O O C Sn C O O O Sn O Sn Sn Sn O O O O Sn O O O", "tags": "101000111111111001111000110001010101111100111011101011100000001001110000112112112122122211111222121211211222112211112222212112211111212222212221111111111111111111111111", "positions_angstrom": [[6.487, 4.916, 14.778], [4.009, 0.845, 6.057], [0.599, 2.924, 9.665], [4.506, 9.771, 6.172], [3.148, 3.468, 6.524], [2.521, 4.906, 7.121], [3.789, 4.89, 10.007], [9.502, 2.915, 9.446], [8.869, 6.664, 12.632], [1.116, 7.32, 12.776], [9.897, 3.026, 13.55], [7.688, 9.705, 14.623], [3.349, 5.958, 11.138], [7.662, 8.971, 12.112], [6.476, 3.51, 13.955], [4.399, 2.02, 8.417], [7.486, 9.611, 6.363], [4.582, 1.032, 9.751], [7.482, 3.542, 12.679], [3.098, 0.522, 10.256], [6.172, 0.521, 12.871], [7.993, 0.663, 6.222], [10.472, 0.589, 6.607], [8.596, 8.468, 5.949], [4.997, 1.579, 12.53], [7.718, 6.683, 10.377], [9.773, 7.464, 6.505], [3.448, 8.718, 5.461], [9.188, 4.302, 8.634], [1.448, 3.31, 10.985], [3.411, 1.947, 7.12], [8.446, 7.672, 11.465], [0.634, 7.739, 5.616], [4.108, 6.883, 12.244], [2.069, 1.305, 7.778], [1.422, 9.906, 12.06], [3.408, 8.32, 12.014], [7.526, 10.208, 13.127], [1.801, 8.336, 11.742], [8.894, 2.645, 10.906], [2.666, 6.396, 6.413], [0.243, 10.16, 9.002], [9.518, 8.456, 10.563], [2.974, 3.577, 10.507], [0.715, 4.547, 11.728], [9.349, 5.873, 6.432], [5.612, 10.229, 9.788], [2.403, 0.649, 11.727], [1.467, 8.063, 10.152], [8.902, 1.745, 8.5], [5.162, 1.956, 10.959], [9.834, 4.478, 7.146], [5.437, 4.985, 10.015], [8.747, 2.56, 12.482], [1.473, 1.971, 11.904], [1.863, 9.152, 7.301], [10.144, 7.732, 8.082], [6.03, 9.548, 5.59], [9.42, 3.087, 6.341], [0.948, 4.583, 7.295], [9.185, 1.55, 6.9], [3.348, 5.159, 8.478], [6.139, 6.434, 10.312], [7.209, 9.273, 7.926], [2.166, 7.961, 6.187], [8.779, 0.922, 13.012], [0.107, 8.576, 9.402], [2.631, 4.349, 19.535], [1.078, 0.036, 7.662], [4.611, 9.432, 7.77], [5.838, 8.989, 8.724], [5.655, 7.423, 9.113], [5.81, 2.626, 18.045], [0.076, 5.872, 18.365], [1.27, 4.096, 23.937], [9.128, 1.075, 16.341], [8.223, 9.52, 18.23], [3.708, 0.587, 23.986], [4.286, 3.992, 18.333], [3.268, 2.187, 18.389], [1.305, 2.349, 21.98], [0.245, 2.338, 18.421], [1.268, 0.596, 23.933], [6.521, 7.59, 23.937], [8.833, 7.716, 16.57], [5.146, 4.09, 22.463], [-0.102, 4.093, 22.461], [7.814, 5.839, 23.561], [5.404, 3.957, 20.286], [1.7, 2.344, 19.826], [5.65, 6.957, 11.766], [9.451, 7.65, 18.553], [5.774, 8.918, 18.108], [3.711, 4.089, 23.987], [5.146, 0.588, 22.464], [8.959, 0.592, 23.989], [0.175, 4.118, 20.338], [1.307, 9.341, 21.979], [7.136, 2.317, 14.794], [8.962, 4.091, 23.987], [2.608, 0.633, 20.281], [8.25, 2.194, 18.505], [9.278, 2.344, 22.171], [5.056, 2.957, 13.401], [3.672, 7.191, 16.676], [7.812, 9.339, 23.562], [9.282, 9.344, 22.173], [4.029, 2.339, 22.174], [1.691, 9.412, 19.874], [5.431, 7.658, 20.339], [6.556, 5.842, 21.978], [9.28, 5.841, 22.168], [0.156, 7.576, 20.346], [7.181, 8.996, 16.504], [2.613, 7.406, 19.728], [6.762, 5.877, 19.84], [7.811, 2.341, 23.564], [4.031, 9.338, 22.171], [6.557, 9.335, 21.98], [6.521, 4.093, 23.934], [1.27, 7.59, 23.931], [9.553, 0.583, 18.738], [1.307, 5.838, 21.975], [4.195, 7.667, 18.481], [7.939, 4.125, 20.031], [4.031, 5.839, 22.171], [-0.105, 0.594, 22.464], [0.183, 0.587, 20.35], [5.452, 0.61, 19.932], [8.454, 3.91, 16.69], [6.841, 9.35, 19.87], [4.432, 0.58, 18.004], [8.962, 7.589, 23.984], [3.266, 9.518, 18.477], [-0.102, 7.59, 22.459], [5.149, 7.588, 22.464], [2.562, 5.838, 23.559], [2.561, 2.34, 23.562], [3.711, 7.588, 23.988], [9.378, 4.087, 18.608], [2.562, 9.337, 23.561], [6.554, 2.339, 21.981], [6.518, 0.59, 23.934], [8.153, 5.842, 15.969], [7.975, 7.622, 19.979], [1.661, 2.071, 15.339], [1.787, 4.77, 14.494], [8.09, 5.88, 18.174], [0.262, 9.357, 18.418], [1.569, 4.538, 15.616], [6.783, 2.319, 19.954], [2.042, 0.806, 15.626], [6.442, 7.2, 15.873], [1.108, 10.366, 15.272], [4.036, 6.31, 13.726], [-0.285, 1.358, 14.771], [1.358, 4.33, 16.721], [10.529, 5.715, 13.115], [1.352, 5.853, 19.922], [7.31, 2.137, 16.721], [9.76, 5.591, 14.9], [3.162, 0.525, 16.17], [6.185, 0.432, 16.789], [3.595, 0.822, 12.818], [4.788, 6.091, 15.493], [5.267, 5.841, 18.491], [4.217, 4.422, 16.412], [8.005, 0.536, 20.232]]}, "run_times": ["melt and quench of 2 cells with the learned potential PET-MAD, 64 runs (168 atoms): 2,251 to 5,944 s each on 4 vCPUs (AMD EPYC, Intel Xeon).", "r²SCAN relaxation, 119 runs (168 atoms): 182 to 920 s each on 16 vCPUs (AMD EPYC, Intel Xeon).", "HSE06 single point, 4 runs (168 atoms): 528 to 928 s each on 16 vCPUs (AMD EPYC, Intel Xeon)."]}